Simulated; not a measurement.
{"series": "Guests making the same hops into vacancies of amorphous Ti₄₂Si₈N₅₀, in which only the guest changes", "guest": "Au", "host": "amorphous Ti₄₂Si₈N₅₀", "what": "One Au atom on a site of Ti, hopping into a vacancy of that site's element beside it. A real glass needn't diffuse by vacancies, which can close up, above all when it's warm.", "method": "Plane-wave PAW DFT in our DFT code, in neutral cells at the host's own lattice, with a Gaussian smearing of 0.1 eV and no vibrational terms. r²SCAN relaxed the atoms to about 0.025 eV/Å, and ran climbing-image elastic bands to 0.06, at the one k-point (¼, ¼, ¼) and without the program's default test that a top has only one unstable direction. Its energies are single points with a search for lower electronic states, on a shifted 2×2×2 mesh, with a smooth cutoff centred on 510 eV, and are extrapolated to no smearing. PBEsol and RPBE have the same structures, scaled to the host's volume in that functional, with no relaxation or search of their own, so a very low barrier can come out negative. They start from r²SCAN's state, or for a foreign guest from V to Ni afresh, with a moment on it.", "search": "The learned potential PET-MAD-S 1.6 tried 24 random vacancies, each with up to three of its nearest like atoms. 20 stayed open at both ends of a hop with a barrier, and each took its easiest such hop. r²SCAN ran 12 of them for the host's own atom, and these are among those that it confirmed. So they aren't a fair sample of all its sites, and probably favour that atom over a guest. A guest starts from that atom's band. The potential also relaxed three bowed paths for it, and r²SCAN ran the lowest that went another way, if that was about as low. Other neighbours' hops, and the vacancy's way back round the guest, weren't tried.", "definitions": "The substitution energy is that of exchanging a host atom for the guest, with both elements as reservoirs. It and the binding count from any lower state to which the host relaxed once its atom was put back (host_settled_by_eV). A vacancy's formation energy is against its own element too. The binding is positive where the guest makes the vacancy cheaper to form. The barrier is the path's top over its start. The activation over the host's own atom is the guest's barrier, less that atom's on the same hop and less the binding. An element's reference is its crystal, relaxed in each functional: face-centred cubic Au; hexagonal close-packed Ti. A rate is (kT/h) exp(−barrier/kT), with that prefactor assumed, for a guest that is already at the start. It ignores the hop back, and so is no rate of diffusion. Neighbours lie within 0.45 Å of the sum of the two covalent radii. Charges and volumes are Bader's, and are null where the program warned of unstable basins at or beside the guest, and for Be, whose charges proved erratic. Moments are Hirshfeld's, and in a host that is otherwise no magnet a small one on the cell alone may be an artefact. atoms_near lists those within 3.6 Å of the guest, by their x, y and z from it in Å. band is at the one k-point, and gives each image's distance of the guest from its start in Å, and its energy in eV. Of the other bands, an unfinished one was usually stopped as too high, so its top is no saddle, and one to no well ends under 0.05 eV below its top. band's_warnings are the program's own codes. estimated_change_at_a_relaxed_volume_eV comes from the pressures and the bulk modulus, and isn't included in any value.", "lab_check": "This sort of host hasn't been checked. In metallic glasses, changes between guests in the main method's mean activation over the host's own atom missed those in measured activation energies of diffusion by 105% of their size.", "known_errors": "Sites differ, and one guest's barriers in one host scatter by a median 60% of their mean. A missed path leaves a barrier too high. Twice as many bowed paths from another seed moved 48 barriers by a mean of 0.000 eV (0.0% of their mean size). Going from the one k-point to the mesh moved 1309 barriers of voids and vacancies by a mean of 0.05 eV (5% of their mean size), and a 3×3×3 mesh then moved 16 voids' barriers by a mean of 0.02 eV (1% of their mean size). VASP's r²SCAN, on the same structures, differed from 23 barriers by a mean of 0.005 eV (0.5% of their mean size). The test of a top's order left 13 voids' barriers unchanged, 12 of them in metallic glasses. Three more, in trial cells of nitrides, gave no comparison, as the repeat found a lower start. No larger cell was tried.", "the_host": {"cells": "3 periodic cells with no surface, chosen from four or five for a low energy and no strong Bragg peak, though so small a cell can be partly ordered or demixed. Learned potentials quenched them from the melt (NEP89, under 1 GPa, at about 100 and 400 K/ps; PET-MAD-S 1.6 at about 200 K/ps), with springs to keep hot anions from pairing. The learned PET-MAD-S 1.6 annealed each briefly and kept whichever of 560 or more local disturbances, swaps of unlike atoms among them, lowered it, and r²SCAN relaxed it to about zero stress. Such a glass can still settle further, and a deposited film can be more porous, less pure or crystalline.", "atoms_in_a_cell": {"N": 60, "Si": 10, "Ti": 50}, "in_r²SCAN_without_spin": {"density_g_cm3": 4.37, "one_cell's_rough_bulk_modulus_GPa": 180, "states_at_the_Fermi_level_per_eV_and_atom": 0.34, "mean_Bader_charges_e": {"N": -1.82, "Si": 1.97, "Ti": 1.79}}}, "over_the_hops": {"on_Ti_sites": {"substitution_energy_eV": {"count": 4, "mean": {"r²SCAN": 3.77, "PBEsol": 3.87, "RPBE": 3.58}, "r²SCAN's_range": [2.73, 5.1], "r²SCAN's_standard_error": 0.49, "methods'_agreement_beyond_0.05_eV": {"on_each_member's_sign": {"agree": 4, "disagree": 0}, "on_each_pair's_order": {"agree": 6, "disagree": 0}}}, "binding_to_the_vacancy_eV": {"count": 1, "mean": {"r²SCAN": -0.54, "PBEsol": -0.73, "RPBE": -0.46}, "methods'_agreement_beyond_0.05_eV": {"on_each_member's_sign": {"agree": 1, "disagree": 0}}}, "barrier_eV": {"count": 4, "mean": {"r²SCAN": 0.56, "PBEsol": 0.49, "RPBE": 0.51}, "r²SCAN's_range": [0.21], "r²SCAN's_standard_error": 0.16, "methods'_agreement_beyond_0.05_eV": {"on_each_member's_sign": {"agree": 4, "disagree": 0}, "on_each_pair's_order": {"agree": 5, "disagree": 0, "too_close_to_tell": 1}}}, "activation_over_the_host's_own_atom_eV": {"count": 1, "mean": {"PBEsol": 0.89, "RPBE": 0.78}, "methods'_agreement_beyond_0.05_eV": {"on_each_member's_sign": {"agree": 1, "disagree": 0}}}}}, "hops": [{"hop": 1, "cell": 1, "between_sites_of": "Ti", "no_binding": "The guest's places with and without the vacancy are 1.4 Å apart, so the difference between two sites might count as binding.", "barrier_eV": {"r²SCAN": 0.52, "PBEsol": 0.44, "RPBE": 0.42}, "end_over_start_eV": {"r²SCAN": -0.12, "PBEsol": -0.11, "RPBE": -0.17}, "substitution_energy_eV": {"r²SCAN": 3.75, "PBEsol": 4.03, "RPBE": 3.66}, "barrier_of_the_host's_own_atom_eV": {"r²SCAN": 1.4, "PBEsol": 1.41, "RPBE": 1.25}, "vacancy's_formation_energy_with_no_guest_eV": {"r²SCAN": 3.11, "PBEsol": 3.57, "RPBE": 2.77}, "log10_of_the_hop's_rate_per_s": {"100 °C": {"r²SCAN": 5.9, "PBEsol": 7.0, "RPBE": 7.3, "spread": 1.4}, "400 °C": {"r²SCAN": 9.2, "PBEsol": 9.9, "RPBE": 10.0, "spread": 0.8}}, "in_r²SCAN": {"with_no_vacancy": {"distance_from_the_site_Å": 1.0, "neighbours": {"N": {"count": 2, "shortest_Å": 2.07, "mean_Å": 2.09}, "Ti": {"count": 8, "shortest_Å": 2.65, "mean_Å": 2.97}}, "charge_e": 0.09, "volume_Å³": 19.2, "moment_μB": 0.0, "cell's_moment_μB": 0.6}, "at_the_start": {"neighbours": {"N": {"count": 2, "shortest_Å": 2.0, "mean_Å": 2.01}, "Ti": {"count": 5, "shortest_Å": 2.72, "mean_Å": 2.97}}, "charge_e": 0.21, "volume_Å³": 20.7, "moment_μB": 0.0, "cell's_moment_μB": 0.7, "atoms_near": "N -1.84 -0.66 0.40; N 1.93 -0.39 -0.45; N 0.19 2.36 0.99; Ti 1.20 -1.92 -1.51; Ti -1.44 0.75 2.34; Ti -1.46 -2.43 -0.59; N -1.04 1.15 -2.58; Ti 2.31 0.93 -1.86; N -0.59 -1.05 2.87; Ti 3.14 0.36 0.79; N 1.42 -0.47 -3.03; N 2.22 -0.03 2.61; N 1.51 2.68 -1.60; Si 1.35 3.20 0.03; Ti -3.45 -0.42 -0.57; Ti -0.51 -0.41 -3.50"}, "at_the_top": {"neighbours": {"N": {"count": 3, "shortest_Å": 2.03, "mean_Å": 2.18}, "Ti": {"count": 6, "shortest_Å": 2.63, "mean_Å": 3.0}}, "charge_e": 0.14, "volume_Å³": 19.9, "moment_μB": 0.0, "cell's_moment_μB": 0.5, "atoms_near": "N 1.68 0.36 -1.08; N -2.05 0.04 -0.16; N -0.83 -0.25 2.31; Ti 0.90 -1.20 -2.15; Ti -1.75 -1.77 -1.19; Ti -1.74 1.53 1.70; N 1.95 0.71 2.06; Si 0.95 -2.81 0.29; Ti 2.85 1.08 0.17; N -0.10 3.14 0.44; N 0.06 -2.91 -1.27; Ti -2.74 -1.02 1.58; Ti -0.17 -2.19 2.52; Ti 2.69 -1.42 1.69; Ti 2.03 1.67 -2.45"}, "moving_most_across_the_top": "the guest", "at_the_end": {"neighbours": {"N": {"count": 3, "shortest_Å": 2.16, "mean_Å": 2.29}, "Si": {"count": 1, "shortest_Å": 2.38, "mean_Å": 2.38}, "Ti": {"count": 8, "shortest_Å": 2.66, "mean_Å": 2.96}}, "charge_e": -0.42, "volume_Å³": 18.9, "moment_μB": 0.0}, "jump_Å": 1.92, "neighbours_left_behind": 1, "other_atoms_that_moved_over_1_Å": [], "band": [[0.0, 0.0], [0.5, 0.2], [1.0, 0.54], [1.4, 0.26], [1.6, 0.01], [1.8, -0.18], [1.9, -0.18], [1.9, -0.18]], "other_bands'_tops_eV": ["0.54"], "moved_with_spin": false, "rise_in_the_cell's_pressure_from_start_to_top_GPa": 0.2, "estimated_change_at_a_relaxed_volume_eV": {"barrier": -0.01}}}, {"hop": 2, "cell": 1, "between_sites_of": "Ti", "no_binding": "The guest's places with and without the vacancy are 1.2 Å apart, so the difference between two sites might count as binding.", "barrier_eV": {"r²SCAN": 0.21, "PBEsol": 0.27, "RPBE": 0.21}, "end_over_start_eV": {"r²SCAN": -0.06, "PBEsol": -0.06, "RPBE": 0.02}, "substitution_energy_eV": {"r²SCAN": 3.47, "PBEsol": 3.63, "RPBE": 3.44}, "barrier_of_the_host's_own_atom_eV": {"r²SCAN": 1.17, "PBEsol": 1.16, "RPBE": 1.02}, "log10_of_the_hop's_rate_per_s": {"100 °C": {"r²SCAN": 10.0, "PBEsol": 9.3, "RPBE": 10.0, "spread": 0.7}, "400 °C": {"r²SCAN": 11.5, "PBEsol": 11.1, "RPBE": 11.6, "spread": 0.5}}, "in_r²SCAN": {"with_no_vacancy": {"distance_from_the_site_Å": 0.7, "neighbours": {"N": {"count": 2, "shortest_Å": 2.24, "mean_Å": 2.24}, "Ti": {"count": 8, "shortest_Å": 2.51, "mean_Å": 2.85}}, "charge_e": -0.55, "volume_Å³": 21.1, "moment_μB": 0.0}, "at_the_start": {"neighbours": {"N": {"count": 2, "shortest_Å": 2.03, "mean_Å": 2.06}, "Si": {"count": 1, "shortest_Å": 2.5, "mean_Å": 2.5}, "Ti": {"count": 6, "shortest_Å": 2.63, "mean_Å": 2.96}}, "charge_e": -0.24, "volume_Å³": 21.3, "moment_μB": 0.0, "atoms_near": "N -0.23 1.65 -1.15; N -0.52 -1.85 0.82; Si 2.31 0.93 -0.19; Ti 1.68 -0.83 1.84; Ti -1.82 -1.83 -0.70; Ti -1.81 0.85 -2.13; N -1.06 -1.15 -2.54; Ti -1.22 2.74 0.05; N -1.76 1.92 1.78; Ti -1.52 0.09 2.82; N 0.19 -0.88 3.08; N 2.66 1.07 1.58; Ti 0.68 -3.28 0.17; Ti 0.75 1.96 -2.77; N 1.91 0.12 -3.00"}, "at_the_top": {"neighbours": {"N": {"count": 2, "shortest_Å": 2.18, "mean_Å": 2.23}, "Si": {"count": 1, "shortest_Å": 2.33, "mean_Å": 2.33}, "Ti": {"count": 6, "shortest_Å": 2.52, "mean_Å": 3.04}}, "charge_e": -0.46, "volume_Å³": 21.3, "moment_μB": 0.0, "atoms_near": "N -1.15 1.76 -0.57; N -1.30 -1.43 1.23; Si 1.65 1.63 0.21; Ti 0.78 -0.51 2.35; N 0.89 -2.45 -1.14; N -1.88 -0.81 -1.99; N 1.24 0.47 -2.68; Ti -0.16 -2.92 0.67; N 1.79 1.39 2.00; Ti -2.61 -1.51 -0.16; Ti -0.10 2.25 -2.10; N 1.49 -2.37 1.71; Ti 2.54 -2.14 -0.06; Ti -2.66 1.13 -1.64; Ti -0.82 -2.54 -2.13; Ti 3.01 0.67 -1.71; Ti 1.69 -1.58 -2.73"}, "moving_most_across_the_top": "the guest", "at_the_end": {"neighbours": {"N": {"count": 3, "shortest_Å": 2.41, "mean_Å": 2.43}, "Si": {"count": 1, "shortest_Å": 2.37, "mean_Å": 2.37}, "Ti": {"count": 6, "shortest_Å": 2.53, "mean_Å": 2.9}}, "charge_e": -0.49, "volume_Å³": 19.8, "moment_μB": 0.0}, "jump_Å": 1.71, "neighbours_left_behind": 4, "other_atoms_that_moved_over_1_Å": [], "band": [[0.0, 0.0], [0.3, 0.07], [0.6, 0.17], [1.1, 0.3], [1.4, 0.18], [1.7, 0.0], [1.7, 0.02]], "band's_warnings": ["neb_end_point"], "other_bands'_tops_eV": ["0.32"], "moved_with_spin": false, "rise_in_the_cell's_pressure_from_start_to_top_GPa": -0.24, "estimated_change_at_a_relaxed_volume_eV": {"barrier": 0.01}}}, {"hop": 3, "cell": 2, "between_sites_of": "Ti", "left_the_site": "With no vacancy beside it, the guest slid 1.2 Å off the site.", "no_binding": "The guest's places with and without the vacancy are 1.6 Å apart, so the difference between two sites might count as binding.", "doubts": ["At the start, the guest lies over 1 Å from its place in the hop of the host's own atom.", "Some of these results are doubtful; see the notes after them."], "barrier_eV": {"r²SCAN": 0.54, "PBEsol": 0.41, "RPBE": 0.42}, "end_over_start_eV": {"r²SCAN": -0.04, "PBEsol": -0.08, "RPBE": -0.12}, "substitution_energy_eV": {"r²SCAN": 5.1, "PBEsol": 5.04, "RPBE": 4.8}, "barrier_of_the_host's_own_atom_eV": {"r²SCAN": 0.87, "PBEsol": 0.89, "RPBE": 0.82}, "vacancy's_formation_energy_with_no_guest_eV": {"r²SCAN": 3.94, "PBEsol": 4.28, "RPBE": 3.41}, "log10_of_the_hop's_rate_per_s": {"100 °C": {"r²SCAN": 5.6, "PBEsol": 7.3, "RPBE": 7.2, "spread": 1.7}, "400 °C": {"r²SCAN": 9.1, "PBEsol": 10.1, "RPBE": 10.0, "spread": 1.0}}, "in_r²SCAN": {"with_no_vacancy": {"distance_from_the_site_Å": 1.2, "neighbours": {"N": {"count": 2, "shortest_Å": 2.13, "mean_Å": 2.14}, "Ti": {"count": 6, "shortest_Å": 2.56, "mean_Å": 2.93}}, "charge_e": 0.21, "volume_Å³": 18.9, "moment_μB": 0.0, "cell's_moment_μB": 1.1}, "at_the_start": {"neighbours": {"N": {"count": 3, "shortest_Å": 2.05, "mean_Å": 2.22}, "Ti": {"count": 6, "shortest_Å": 2.82, "mean_Å": 2.99}}, "charge_e": 0.25, "volume_Å³": 21.0, "moment_μB": 0.0, "atoms_near": "N 0.26 0.38 2.00; N 0.22 -0.87 -1.94; N -2.41 0.13 -0.57; Ti 1.92 1.05 1.78; N -1.17 -2.51 0.56; Ti 2.13 -0.98 -1.59; N 2.83 0.16 0.16; Ti -1.50 -0.34 -2.45; Ti 2.24 1.76 -1.01; Ti -0.15 -2.86 -1.33; N 1.57 2.69 0.57; Ti -2.76 -1.63 -0.23; N 1.74 -2.77 -0.65; N -1.32 2.48 1.86"}, "at_the_top": {"neighbours": {"N": {"count": 3, "shortest_Å": 1.98, "mean_Å": 2.2}, "Si": {"count": 1, "shortest_Å": 2.91, "mean_Å": 2.91}, "Ti": {"count": 4, "shortest_Å": 2.84, "mean_Å": 3.11}}, "charge_e": 0.34, "volume_Å³": 22.6, "moment_μB": 0.0, "atoms_near": "N 0.98 1.07 1.35; N -0.66 -2.15 -0.35; N -1.76 0.44 -1.46; Ti -2.25 -1.31 -1.14; Si -1.44 -2.15 1.32; Ti -0.58 1.56 2.49; N 0.78 -0.65 -2.88; N -0.81 2.87 1.01; Ti 2.63 1.53 0.93; N -2.92 -1.43 0.80; N 3.26 0.51 -0.76; Ti 0.42 -2.51 -2.27; Ti -0.91 -0.04 -3.34; N -1.14 -1.65 2.94; N 2.62 -2.16 1.06"}, "moving_most_across_the_top": "the guest", "at_the_end": {"neighbours": {"N": {"count": 2, "shortest_Å": 1.97, "mean_Å": 2.0}, "Si": {"count": 1, "shortest_Å": 2.46, "mean_Å": 2.46}, "Ti": {"count": 4, "shortest_Å": 3.02, "mean_Å": 3.18}}, "charge_e": 0.18, "volume_Å³": 22.5, "moment_μB": 0.0}, "jump_Å": 1.78, "neighbours_left_behind": 5, "other_atoms_that_moved_over_1_Å": [], "band": [[0.0, 0.0], [0.3, 0.18], [0.7, 0.16], [0.9, 0.12], [1.0, 0.32], [1.1, 0.53], [1.3, 0.3], [1.6, 0.02], [1.8, -0.02]], "other_bands'_tops_eV": ["0.53"], "moved_with_spin": false, "rise_in_the_cell's_pressure_from_start_to_top_GPa": 0.18, "estimated_change_at_a_relaxed_volume_eV": {"barrier": -0.01}}, "notes_on_the_results": {"doubts": ["At the end, the guest lies over 1 Å from its place in the hop of the host's own atom."]}}, {"hop": 4, "cell": 3, "between_sites_of": "Ti", "doubts": ["Some of these results are doubtful; see the notes after them."], "barrier_eV": {"PBEsol": 0.86, "RPBE": 0.99}, "end_over_start_eV": {"r²SCAN": 0.18, "PBEsol": -0.02, "RPBE": 0.19}, "substitution_energy_eV": {"r²SCAN": 2.73, "RPBE": 2.44}, "binding_to_the_vacancy_eV": {"r²SCAN": -0.54, "PBEsol": -0.73, "RPBE": -0.46}, "activation_over_the_host's_own_atom_eV": {"PBEsol": 0.89, "RPBE": 0.78}, "barrier_of_the_host's_own_atom_eV": {"r²SCAN": 0.74, "PBEsol": 0.69, "RPBE": 0.67}, "vacancy's_formation_energy_with_no_guest_eV": {"r²SCAN": 3.92, "PBEsol": 4.15, "RPBE": 3.42}, "log10_of_the_hop's_rate_per_s": {"100 °C": {"r²SCAN": -0.3, "PBEsol": 1.3, "RPBE": -0.5, "spread": 1.8}, "400 °C": {"r²SCAN": 5.9, "PBEsol": 6.7, "RPBE": 5.7, "spread": 1.0}}, "host_settled_by_eV": {"r²SCAN": 0.02}, "in_r²SCAN": {"with_no_vacancy": {"distance_from_the_site_Å": 0.6, "neighbours": {"N": {"count": 2, "shortest_Å": 2.38, "mean_Å": 2.4}, "Si": {"count": 2, "shortest_Å": 2.34, "mean_Å": 2.5}, "Ti": {"count": 5, "shortest_Å": 3.02, "mean_Å": 3.21}}, "charge_e": -0.59, "volume_Å³": 22.7, "moment_μB": 0.0}, "at_the_start": {"neighbours": {"N": {"count": 2, "shortest_Å": 2.24, "mean_Å": 2.32}, "Si": {"count": 2, "shortest_Å": 2.33, "mean_Å": 2.51}, "Ti": {"count": 5, "shortest_Å": 3.05, "mean_Å": 3.21}}, "charge_e": -0.5, "volume_Å³": 22.4, "moment_μB": 0.0, "atoms_near": "N 0.47 -1.99 0.92; Si -0.73 2.02 -0.90; N -2.21 -0.92 -0.23; Si 0.23 -0.03 -2.69; N 1.37 1.54 1.88; N 2.83 -0.64 -0.09; Ti 2.47 0.81 -1.60; Ti -1.51 -2.02 -1.85; Ti 1.37 2.82 0.43; N -1.57 -0.24 -2.81; Ti -0.52 2.11 2.47; N -0.70 3.23 0.49; Ti 2.29 -1.91 -1.65; Ti 2.35 -2.19 1.25; N -2.49 2.07 -1.28; Si 0.27 -3.49 0.16; Ti 3.14 0.79 1.39; Si -2.87 -1.74 1.09; Ti -3.23 0.19 -1.46; N -0.64 0.55 3.48"}, "at_the_top": {"neighbours": {"N": {"count": 2, "shortest_Å": 2.06, "mean_Å": 2.16}, "Si": {"count": 1, "shortest_Å": 2.7, "mean_Å": 2.7}, "Ti": {"count": 3, "shortest_Å": 2.75, "mean_Å": 3.07}}, "charge_e": 0.19, "volume_Å³": 23.0, "moment_μB": 0.0, "atoms_near": "N 0.68 -1.64 -1.05; N -0.42 0.80 2.06; N 1.55 1.98 0.48; N -2.07 -0.62 -1.62; Si -0.61 1.98 -1.74; Ti -0.35 2.50 1.10; Si -2.73 -1.42 -0.29; N -2.68 -0.94 1.36; Ti 2.56 -1.91 -0.17; Ti -2.35 0.77 2.10; N 2.94 -0.25 -1.47; Ti 3.27 1.16 0.02; N -2.54 2.36 0.85; Si 0.43 -3.30 -1.29"}, "moving_most_across_the_top": "the guest", "at_the_end": {"neighbours": {"N": {"count": 2, "shortest_Å": 2.03, "mean_Å": 2.03}, "Ti": {"count": 4, "shortest_Å": 3.03, "mean_Å": 3.11}}, "charge_e": 0.3, "volume_Å³": 21.9, "moment_μB": 0.0}, "jump_Å": 3.68, "neighbours_left_behind": 8, "other_atoms_that_moved_over_1_Å": [], "band": [[0.0, 0.0], [0.1, 0.02], [1.4], [2.1, 0.65], [2.1, 0.4], [1.9, 0.18], [1.9, -0.38], [2.1, -0.13], [2.2, 0.08], [2.8, 0.3], [3.7, 0.19]], "band's_warnings": ["neb_end_point"], "other_bands'_tops_eV": ["0.97"], "moved_with_spin": false, "rise_in_the_cell's_pressure_from_start_to_top_GPa": -0.32, "estimated_change_at_a_relaxed_volume_eV": {"barrier": 0.03}}, "notes_on_the_results": {"doubts": ["Between its ends the band dips 0.4 eV below both, so the barrier isn't that of leaving the lowest state on the way.", "For the host's own atom: The motion across the top is chiefly that of other atoms, so the barrier of the hopping atom's own step may differ."]}}], "run_times": ["r²SCAN relaxations and elastic bands in our DFT code, for a hop into a vacancy, 4 runs (119 atoms): 31 to 42 s each on one H200.", "searches for lower electronic states, and single points in r²SCAN, PBEsol and RPBE, in our DFT code, 6 runs (119 to 120 atoms): 40 to 140 s each on one H200.", "a search for paths on the learned potential PET-MAD-S 1.6, 4 runs (119 atoms): 382 to 603 s each on 4 vCPUs (AMD EPYC, Intel Xeon).", "r²SCAN relaxations and elastic bands in our DFT code, for a hop into a vacancy, 4 runs (119 atoms): 55 to 119 s each on one H100.", "searches for lower electronic states, and single points in r²SCAN, PBEsol and RPBE, in our DFT code, 10 runs (119 to 120 atoms): 39 to 147 s each on one H100.", "r²SCAN relaxations in our DFT code, of a guest on the host's site, 4 runs (120 atoms): 109 to 349 s each on 8 vCPUs (AMD EPYC, Intel Xeon).", "r²SCAN relaxation of an element's crystal in our DFT code, 2 runs (1 to 2 atoms): 7 to 12 s each on 8 vCPUs (AMD EPYC).", "PBEsol relaxation of an element's crystal in our DFT code, 2 runs (1 to 2 atoms): 7 to 8 s each on 8 vCPUs (AMD EPYC).", "RPBE relaxation of an element's crystal in our DFT code, 2 runs (1 to 2 atoms): 7 to 8 s each on 8 vCPUs (AMD EPYC)."]}